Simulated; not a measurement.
{"formula": "NbAuZn2", "space_group": "P4/mmm", "property": "plasma frequency and Fermi velocity", "method": {"name": "r²SCAN", "program": "The DFT code and BoltzTraP2 26.3.1", "known_error": "In our tests on 28 metals, its plasma frequencies missed the measured ones by 13% in the median and were mostly too high, most of all in the magnets Fe and FeSn, at 1.7 and 2.6 times the measured."}, "notes": ["BoltzTraP2 interpolated the bands from 1887 irreducible k-points. The sums over the Fermi surface are at 300 K, without spin–orbit coupling. The plasma frequency is Drude's, unscreened. All electrons are taken to have one mean free path λ, which isn't calculated. Correlations that make electrons heavier are left out."], "values": {"plasma_frequency_eV": 5.61, "rms_fermi_velocity_1e5_m_per_s": 7.53, "resistivity_times_mean_free_path_1e-16_ohm_m2": 12.5, "lowest_plasma_frequency_eV": 4.8, "highest_plasma_frequency_eV": 5.97, "resistivity_times_mean_free_path_along_best_axis_1e-16_ohm_m2": 10.9, "resistivity_times_mean_free_path_along_worst_axis_1e-16_ohm_m2": 17.5}, "structure": {"cell": {"a": 2.889, "c": 7.559}, "sites": [["Nb", "1a", 0, 0, 0], ["Au", "1b", 0, 0, 0.5], ["Zn", "2h", 0.5, 0.5, 0.2583]], "relaxed_in": "r²SCAN", "starting_structure": "a calculated one from the Alexandria database"}, "ground_state": {"method": "r²SCAN", "program": "dft", "energy_above_hull_meV_per_atom": 58, "magnetic_order": "none"}, "notes_on_the_results": {"notes": ["The plasma frequency is 5.97 eV in the ab plane and 4.80 along c, with a root mean square of 5.61. On their own k-mesh, these sums have 0.33 states per eV and atom at the Fermi level.", "The resistivity times λ is 10.9 × 10⁻¹⁶ Ω m² in the ab plane and 17.5 along c, with a harmonic mean of 12.5."]}, "run_times": {"this_property": ["r²SCAN single point with band energies, 6 runs (4 atoms, 726 k-points): from 11 s (bands at 320 k-points) to 21 s (bands at 735 k-points) on 4 vCPUs (Intel Xeon), summing to 88 s.", "r²SCAN single point with band energies (4 atoms, 726 k-points, bands at 1,887 k-points): 12 s on 16 vCPUs (Intel Xeon).", "BoltzTraP2, band interpolation and Boltzmann transport, 4 runs (4 atoms, 3 bands): from 9 s (126 irreducible k-points) to 32 s (1,887 irreducible k-points) on 4 vCPUs (AMD EPYC), summing to 64 s.", "Together these used 13 vCPU-minutes."]}}